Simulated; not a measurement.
{"formula": "MgFe2O4", "space_group": "Fd-3m", "property": "electric field gradients and quadrupole couplings", "method": {"name": "r²SCAN+U (U = 2.5 eV on Fe)", "program": "dft", "known_error": "In our tests on 74 crystals, none a known magnet or with a U, 83 quadrupole couplings lay typically 10% from the measured ones, but small ones can be far off, and in four salts with nearly degenerate d orbitals Fe's Mössbauer splittings were mostly 1.6 to 3 times too large."}, "notes": ["The gradients are for atoms at rest. Vzz is the tensor's principal value of largest size. A coupling is the size of eQVzz/h, for the isotope's tabulated quadrupole moment Q (Stone, IAEA, INDC(NDS)-0833, 2021).", "The remaining notes are on the crystal's structure and ground state.", "A real form can lie above another if it is made at high pressure or temperature. DFT can also misrank two forms, as r²SCAN puts rutile above anatase, and hcp Co above bcc.", "In our tests on oxides, the gap in r²SCAN with a U missed measured ones by 0.5 eV on average, and was about as often too wide as too narrow.", "r²SCAN+U can choose the wrong magnetic order, or give one to a crystal that really has none."], "structure": {"origin_choice": 2, "cell": {"a": 8.468}, "sites": [["Mg", "8a", 0.125, 0.125, 0.125], ["Fe", "16d", 0.5, 0.5, 0.5], ["O", "32e", 0.26, 0.26, 0.26]], "relaxed_in": "r²SCAN+U (U = 2.5 eV on Fe)", "starting_structure": "a calculated one from the Materials Project"}, "values": {"sites": {"Mg": {"Vzz_1e21_V_per_m2": -0.027, "asymmetry": 0.0, "isotope": "25Mg", "quadrupole_coupling_size_MHz": 0.13, "highest_NQR_line_MHz": 0.039}, "Fe": {"Vzz_1e21_V_per_m2": -1.64, "asymmetry": 0.06}, "O": {"Vzz_1e21_V_per_m2": -0.66, "asymmetry": 0.48, "Vzz_axis": "along ⟨111⟩ (towards a neighbouring Mg)", "isotope": "17O", "quadrupole_coupling_size_MHz": 0.41, "highest_NQR_line_MHz": 0.118}}}, "ground_state": {"method": "r²SCAN+U", "program": "dft", "energy_above_hull_meV_per_atom": 44, "magnetic_order": "antiferromagnetic"}, "notes_on_the_results": {"notes": ["By Löwdin's projections, O's p orbital along the axis of Vzz holds 1.78 electrons, and the two across it 1.76 each on average. These counts move charge from anions to cations, so they compare only between sites with like neighbours, and to about 0.03 electron. So small an imbalance says little about the gradient.", "The gradients are those of the magnetic state, whose order, uneven filling of the orbitals or slight distortion can give a site a gradient or an asymmetry that the structure's symmetry forbids. Where it makes a site's atoms differ, the largest is given. Vzz runs from −0.66 to −0.27 at O and from −0.03 to −0.01 at Mg. An NQR line leaves out the hyperfine field of that order, which would split it.", "The remaining notes are on the crystal's structure and ground state.", "The crystal lies 44 meV per atom above another structure of this formula, one from the Materials Project in space group P4_122."]}, "run_times": {"this_property": ["r²SCAN+U single point with electric field gradients (28 atoms, 216 k-points, spin-polarised): 42 s on 16 vCPUs (AMD EPYC).", "r²SCAN+U single point (28 atoms, 216 k-points, spin-polarised): 53 s on 16 vCPUs (AMD EPYC).", "Together these used 25 vCPU-minutes."]}}